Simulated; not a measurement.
{"formula": "Sr4IrGa3", "space_group": "Pmm2", "property": "optical response and colour of a metal", "method": {"name": "r²SCAN", "program": "dft", "known_error": "In our tests on 21 metals, its reflectance near 633 nm missed the measured one by 4 percentage points in the median, but by 19 to 28 in copper, TiN and AuAl₂, and in an earlier test by 38 in VN."}, "notes": ["The spectrum is that of independent particles, without local fields or spin–orbit coupling. The free electrons' damping isn't calculated, but taken as 0.1 eV. The transitions between bands are smeared by 0.1 eV, and their lifetimes, which would smooth peaks and dips, are left out.", "A reflectance is a flat surface's at normal incidence, and the colour is that of its mirror reflection in daylight. They and ε are means over polarisations. The film is free-standing and has that mean ε, and the sunlight is AM1.5G. The sphere is far smaller than the wavelength, and a value for a range is a mean over photon energy.", "The lowest plasmon is taken as the first energy at which ε₁ rises through zero with an ε₂ under 2, or under 5 if that zero is sharp. The strongest peak of energy loss can lie far higher. Over 8 eV ε₁ often grazes zero, so the plasmon can be many eV wide, and another zero could have counted. Its energy hasn't been tested against measurement."], "structure": {"cell": {"a": 4.381, "b": 4.707, "c": 11.506}, "sites": [["Sr", "1a", 0, 0, 0], ["Sr", "1b", 0, 0.5, 0.4751], ["Sr", "1c", 0.5, 0, 0.7043], ["Sr", "1d", 0.5, 0.5, 0.202], ["Ir", "1a", 0, 0, 0.2945], ["Ga", "1b", 0, 0.5, 0.7886], ["Ga", "1c", 0.5, 0, 0.3928], ["Ga", "1d", 0.5, 0.5, 0.9059]], "relaxed_in": "r²SCAN", "starting_structure": "a calculated one from the Alexandria database"}, "values": {"unscreened_plasma_energy_of_free_electrons_eV": 2.57, "least_unscreened_plasma_energy_over_polarisations_eV": 2.01, "polarisation_of_plasmon_and_onset": "along a", "lowest_plasmon_eV": 10.56, "interband_onset_eV": null, "reflectance_percent": {"450 nm": 45, "550 nm": 47, "633 nm": 44, "650 nm": 44}, "permittivity_at_633_nm": {"ε1": 0.05, "ε2": 12}, "interband_ε2": {"0.5 eV": 44, "0.75 eV": 34, "1 eV": 28, "1.25 eV": 15, "1.5 eV": 15, "2 eV": 12, "3 eV": 7.6, "5 eV": 4.1}, "colour_CIELAB": {"L*": 74, "a*": -3, "b*": 1, "C*": 3}, "sunlight_absorbed_by_an_opaque_piece_percent": 49, "daylight_through_a_10_nm_film_percent": 37, "width_of_hyperbolic_range_eV": 0.0, "absorption_of_a_small_sphere_in_water_um2_per_um3": {"400 to 700 nm": 23, "700 to 1350 nm": 8.1}, "mean_interband_ε2_from_800_to_2500_nm": 26}, "ground_state": {"method": "r²SCAN", "program": "dft", "energy_above_hull_meV_per_atom": 36, "magnetic_order": "none"}, "notes_on_the_results": {"notes": ["The free electrons' plasma energy is 2.57 eV (3.1 along a, 2.5 along b and 2.0 along c). The plasmon is given for light polarised along a, where the crystal conducts best. With the transitions between bands, the lowest plasmon lies at 10.56 eV, where that polarisation's ε₁ rises through zero and ε₂, with the free electrons' part, is 0.60.", "Up to 8 eV, the mean ε₂ of the transitions between bands has a local peak of 6.4 at 4.4 eV. For light polarised along a, the ε₂ of the transitions between bands is already over 1 at 0.3 eV, the lowest energy that is looked at, so no onset is given. A clear window, in which it stays under 1 just above the plasmon, is looked for only where the plasmon lies under 5 eV.", "At 633 nm, by axis, ε is −4.2 + 14i along a, 3.4 + 7.3i along b and 1.0 + 13i along c. Depending on the polarisation, it reflects 55% along a, 31% along b and 46% along c, a contrast of 24 points.", "The absorption of a small sphere of it in water has no strong, clear peak between 0.5 and 5 eV, but rises to 93 μm² per μm³ by 5 eV. The sphere's plasmon needs ε₁ near −3.5 and a small ε₂.", "From 2.80 eV to 6.00 eV, ε₁ is negative for one polarisation and positive for another, and that is the widest of several such stretches. But to count as hyperbolic it has to be larger in size than ε₂ in both, and no such range is 0.05 eV wide. Within that stretch it comes nearest at 4.16 eV, where ε is −2.2 + 3.1i along a, 1.2 + 5.2i along b and 2.4 + 6.5i along c."]}, "run_times": {"this_property": ["r²SCAN single point with independent-particle optics (8 atoms, 252 k-points, 126-point k-mesh for the optics, 140 bands, k·p interpolation between the k-points): 1.9 min on 4 vCPUs (AMD EPYC)."]}}